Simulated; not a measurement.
{"formula": "Ni8Sn2Sb", "space_group": "Immm", "property": "orbital make-up of the electronic states", "method": {"name": "r²SCAN, with Löwdin's projections of the states", "program": "our DFT code", "known_error": "In our tests on 61 crystals, our DFT code and VASP agreed within 0.05 eV on a centre and 1 point on a share nine times in ten, but another choice of orbitals often changes a share by 10 to 60% of itself, and typically moves a centre by 0.1 eV, or by 0.3 for an early metal's d and 0.7 for a metal's p."}, "notes": ["Our DFT code projects the states on free atoms' orbitals, made orthogonal by Löwdin's method, and our own script averages over energy, so counts and shares are approximate.", "A shell's centre is the mean energy of the middle 80% of its filled states, over all its element's atoms, and its marks are the means around their 10% and 90% points. Its count includes its share of the bonds, so a formally empty shell has one too.", "Energies are from the Fermi level, and states are counted down to −12 eV, or −17 for Sn 5s, Sn 5p, Sb 5s and Sb 5p. A shell may have gaps between its marks, so its centre is a mean and needn't be a level. Weight in a distant band can pull a mark far out, and the centre too.", "Densities of states are of both spins, and are converged to about 5%, except beside narrow peaks and in dips. Those at the Fermi level are averaged over about 0.1 eV, so beside a steep edge they take in its tail.", "The rest of the states lies in shells that aren't named, such as most elements' outer s, or in no orbital, as between the atoms. Most metals' empty p shells aren't projected on, so their neighbours' counts and shares take in part of that weight.", "These states are calculated without spin–orbit coupling, which would split Sb 5p and Sn 5p."], "values": {"filled_shells": {"Ni 3d": {"electrons_per_atom": 8.9, "centre_eV": -1.85, "lower_mark_eV": -3.5, "upper_mark_eV": -0.6}, "Sn 5s": {"electrons_per_atom": 1.4, "centre_eV": -8.43, "lower_mark_eV": -10.1, "upper_mark_eV": -3.9}, "Sn 5p": {"electrons_per_atom": 3.0, "centre_eV": -4.04, "lower_mark_eV": -6.8, "upper_mark_eV": -1.4}, "Sb 5s": {"electrons_per_atom": 1.6, "centre_eV": -11.17, "lower_mark_eV": -12.5, "upper_mark_eV": -5.5}, "Sb 5p": {"electrons_per_atom": 3.6, "centre_eV": -5.3, "lower_mark_eV": -7.2, "upper_mark_eV": -2.3}}, "states_at_the_fermi_level_per_eV_per_atom": 0.61, "mean_states_per_eV_per_atom_in_ranges_from_the_fermi_level": {"−1.5 to 0 eV": 2.01, "−0.3 to 0 eV": 0.83, "0 to 0.3 eV": 0.54, "0 to 1.5 eV": 0.44}, "shares_at_the_fermi_level_percent": {"Ni 3d": 78, "Sn 5p": 8, "Sb 5p": 4, "Sn 5s": 1, "Sb 5s": 1, "the rest": 7}, "states_at_the_fermi_level_per_eV_per_atom_of_its_element": {"Ni 3d": 0.66, "Sn 5s": 0.05, "Sn 5p": 0.27, "Sb 5s": 0.038, "Sb 5p": 0.3}}, "structure": {"cell": {"a": 3.678, "b": 7.3, "c": 10.965}, "sites": [["Ni", "4g", 0, 0.2368, 0], ["Ni", "4i", 0, 0, 0.1756], ["Ni", "8l", 0, 0.2553, 0.3304], ["Sn", "4j", 0.5, 0, 0.3495], ["Sb", "2b", 0, 0.5, 0.5]], "relaxed_in": "r²SCAN", "starting_structure": "a calculated one from the Alexandria database"}, "ground_state": {"method": "r²SCAN", "program": "our DFT code", "energy_above_hull_meV_per_atom": 55, "magnetic_order": "none"}, "notes_on_the_results": {"notes": ["Within 1.5 eV of the Fermi level the density of states, per eV and atom and averaged over about 0.1 eV, is highest (3.53) at −1.25 eV. It stays above half of that from −1.58 to −0.78 eV, which reaches beyond those 1.5 eV. Within 1.5 eV of the Fermi level it is lowest (0.30) at the upper end of that range."]}, "run_times": {"this_property": ["Our DFT code, r²SCAN single point with density of states (11 atoms, 11×11×11 k-mesh, 20×20×20 k-mesh for the density of states): 65 s on 16 vCPUs (AMD EPYC)."]}}